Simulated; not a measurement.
{"formula": "ScVO4", "space_group": "Cmcm", "property": "doping limits", "method": {"name": "r²SCAN supercells of the charged native defects, at one k-point, corrected for their size, and set against HSE06's band edges", "program": "VASP 6.6.1, with our DFT code for the band edges and the permittivity, and pydefect 0.10.1 for the correction", "known_error": "Where two crystals' limits differed by 0.75 eV or more, the one with the lower value had reached the higher measured carrier density in 26 of 26 p-type pairs, mostly against three oxides, and 36 of 47 n-type ones, and in wide gaps the limits can be too hopeful by 0.7 eV or more."}, "notes": ["The limits are from vacancies of Sc, V and O; the vacancy of a whole VO₄ ion; interstitial Sc, V and O; the antisites O on Sc, O on V, Sc on O, V on O, V on Sc and Sc on V. Net charges are in brackets, with any spin. With its electrons paired, each is taken at its usual charges, or, if it has none, at growing charges of both signs, up to one that is too great for it, and beyond 4 only as far as its ions' full charges lead. Unpaired electrons are tried where one of those states has a level for them. A listed state needn't be the defect's stable one anywhere in the gap, and at a high charge may include carriers that the host traps beside it. No molecular ion was calculated as an interstitial. The supercell has 72 atoms, and its images lie 9.5 Å apart. There, at one mean-value k-point, away from Γ, VASP relaxed 114 defect structures with PBEsol, and then, with r²SCAN, each defect's best at each charge that it held. A relaxation stops, often at its first step in the second functional, once it is predicted to gain under 4 meV more in the first or 8 meV in the second, and that gain is counted. One that runs out of steps may have up to 50 meV left. The size correction (after Kumagai and Oba) uses a static permittivity of 12.6 to 14.8 by axis.", "A limit is the Fermi level at which the first of these native defects costs nothing, and says nothing of whether a dopant dissolves or is shallow.", "Aligned by the mean electrostatic potential, HSE06's valence-band top lies 0.66 eV below r²SCAN's, and its conduction-band bottom 0.56 eV above r²SCAN's, whose gap is 3.41 eV with the supercell's settings. HSE06 can make a gap this wide too narrow, and both limits too hopeful. In our tests the limits were up to 0.7 eV too hopeful in main-group oxides and nitrides, and the gaps fell shortest in salts, while those of titanates and a tantalate were about right. The chemical potentials are bounded by the crystal's competing phases, calculated in our DFT code with r²SCAN at 0 K, and by O₂ at 1000 K and 1 bar, with free energies from CODATA and the NIST-JANAF tables. Any lower form of its own formula is ignored.", "The remaining notes are on the crystal's structure and ground state.", "In our tests on thirteen oxides of pentavalent V, the gap in r²SCAN was from 13% narrower than the measured one to 30% wider, and more often wider."], "caution": "Some of these results are doubtful; see the notes after them.", "values": {"host_band_gap_eV": 4.63, "p_type_limit_above_valence_band_eV": 1.69, "n_type_limit_below_conduction_band_eV": 0.23, "growth_for_these_limits": "the best for each doping", "are_only_lower_bounds": true}, "structure": {"cell": {"a": 5.682, "b": 8.43, "c": 6.518}, "sites": [["Sc", "4a", 0, 0, 0], ["V", "4c", 0, 0.3599, 0.25], ["O", "8f", 0, 0.2449, 0.0433], ["O", "8g", 0.24, 0.9752, 0.25]], "relaxed_in": "r²SCAN", "starting_structure": "a calculated one from the Open Quantum Materials Database"}, "ground_state": {"method": "r²SCAN", "program": "our DFT code", "energy_above_hull_meV_per_atom": 13, "magnetic_order": "none"}, "notes_on_the_results": {"notes": ["p-type limit: 1.69 eV, counted from the valence-band top into the gap. With the Fermi level there, interstitial Sc (3+), V on Sc (+, spin 1/2) and V on Sc (2+) cost nothing. This is in the growth that favours p-type doping most, with chemical potentials, counted from the elements at 0 K, of −8.34 eV for Sc, −6.02 eV for V and −1.10 eV for O, in equilibrium with O₂ gas at 1000 K and 1 bar.", "In that growth, with the Fermi level at the valence-band top, the formation energies, in the order in which the donors would pin it, are −5.06 eV for interstitial Sc (3+), −1.69 eV for V on Sc (+, spin 1/2), −3.37 eV for V on Sc (2+), −6.66 eV for Sc on O (5+), −5.28 eV for interstitial V (4+, spin 1/2), −5.78 eV for interstitial V (5+), −6.64 eV for Sc on O (6+, spin 1/2), −3.31 eV for the VO₄ vacancy (3+), −4.19 eV for Sc on O (4+, spin 1/2), −2.07 eV for interstitial Sc (2+, spin 1/2), −1.86 eV for the O vacancy (2+), −4.61 eV for V on O (6+, spin 1/2), −3.76 eV for V on O (5+, spin 1), −2.09 eV for V on O (4+, spin 3/2), −0.59 eV for Sc on O (3+), −0.02 eV for V on O (3+, spin 2), 2.56 eV for V on O (2+, spin 3/2), 1.30 eV for the O vacancy (+, spin 1/2), 2.63 eV for Sc on O (2+, spin 1/2), 5.23 eV for O on V (3+, spin 1), 5.92 eV for O on V (2+, spin 1/2), 5.93 eV for O on Sc (2+, spin 1/2), 5.85 eV for Sc on O (+, spin 1), 6.06 eV for V on O (+, spin 1), 6.37 eV for O on Sc (+, spin 1) and 7.43 eV for O on V (+, spin 1). Where a defect costs more at a greater charge, by these energies it never takes that charge with the Fermi level in the gap. For V on O (7+) there is only a rough estimate from PBEsol, by which it would pin the Fermi level later. Interstitial Sc (3+) has 5 O at 2.01 to 2.33 Å.", "n-type limit: 0.23 eV, counted from the conduction-band bottom into the gap. With the Fermi level there, the Sc vacancy (3−) costs nothing. By HSE06's edges that is too near the edge to tell whether n-type doping is hindered. This is in the growth that favours n-type doping most, with chemical potentials, counted from the elements at 0 K, of −6.14 eV for Sc, −3.28 eV for V and −2.33 eV for O, in equilibrium with solid Sc₂O₃ from the Materials Project and solid V₅O₉.", "In that growth, with the Fermi level at the conduction-band bottom, the formation energies, in the order in which the acceptors would pin it, are −0.70 eV for the Sc vacancy (3−), 1.48 eV for O on Sc (5−), 0.60 eV for interstitial O (2−), 0.67 eV for Sc on V (2−), 2.89 eV for O on Sc (4−, spin 1/2), 4.63 eV for the V vacancy (5−), 5.51 eV for O on V (5−), 2.44 eV for the Sc vacancy (2−, spin 1/2), 3.80 eV for O on Sc (3−), 5.27 eV for the V vacancy (4−, spin 1/2), 5.91 eV for O on V (4−, spin 1/2), 4.32 eV for O on Sc (2−, spin 1/2), 6.93 eV for O on V (3−), 2.48 eV for interstitial O (−, spin 1/2), 3.38 eV for Sc on V (−, spin 1/2), 7.94 eV for O on V (2−, spin 1/2), 6.23 eV for V on O (−), 7.64 eV for O on Sc (−) and 10.03 eV for O on V (−). Around the Sc vacancy (3−), its 6 nearest O (at first 2.08 to 2.14 Å away) move about 0.25 Å outwards.", "The O vacancy (3+) and O on Sc (3+) are left out, since each doesn't hold that charge here, and takes electrons from the valence band or from distant atoms. O on V (7−), O on V (6−), Sc on O (−), V on O (3−) and V on O (2−) are left out, since each doesn't hold that charge here, and gives electrons to the conduction band or to distant atoms. Whether a defect holds a charge was tested only in PBEsol or r²SCAN, so a state that is left out might be held with the Fermi level between r²SCAN's band edge and HSE06's. The n-type limit lies beyond r²SCAN's own band edge, so such a state could pin the Fermi level sooner.", "A self-trapped electron in the perfect crystal, which isn't counted here, costs nothing with the Fermi level 0.39 eV below the conduction-band bottom, so by this method it pins the Fermi level there first.", "A separate study of V on Sc found a state at a charge of −1 that isn't counted here. In the same growth it would put the n-type limit at 0.49 eV, so the one that is given may be too hopeful.", "The remaining notes are on the crystal's structure and ground state.", "The crystal lies 13 meV per atom above another structure of this formula, a measured one (COD 4501809) in space group I4_1/amd."]}, "run_times": {"this_property": ["Our DFT code, r²SCAN single point (12 atoms, 60 k-points): 7 s on 4 vCPUs (AMD EPYC).", "Our DFT code, HSE06 single point with band energies (12 atoms, 45 k-points, bands at 5 k-points): 53 s on 16 vCPUs (AMD EPYC).", "Our DFT code, r²SCAN single point with band energies (12 atoms, 180 k-points, bands at 4 k-points): 8 s on 4 vCPUs (AMD EPYC).", "Our DFT code, r²SCAN DFPT Γ-point phonons, permittivity and Born charges with their ground state (12 atoms, 60 k-points, further k-points of its own for the field's response): 19 s on 16 vCPUs (AMD EPYC).", "pydefect, finite-size charge corrections, 173 runs: 2 to 4 s each on 4 vCPUs, summing to 7.2 min.", "Its runs, timed or not, include those on the perfect crystal, and any on an element, but not those behind its hull of competing phases."]}}